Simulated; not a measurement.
{"fragment": "CH3OH", "formula": "CH4O", "covered_by": "acac*, 3 in the cell, or 1.9 a nm²", "abbreviations": {"acac": "acetylacetonate, C5H7O2"}, "face": "Ir(111)", "about": "Part of a network of reactions for the thermal atomic layer deposition of Ir on itself. The slab was cut from the crystal at rev-vdW-DF2's lattice (a = 3.859 Å), and is 11.1 Å thick, with its lowest 67% of atoms held. In rev-vdW-DF2's tests of this slab with Cl, CO and an adatom, a finer k-mesh than the energies' moved an energy of adsorption by up to 0.02 eV (1.0%), a wider cell (where the site was the same) by 0.05 eV (2.3%), and more held layers by 0.06 eV (2.9%), where the percentages are of those energies' mean size.", "method": "Plane-wave PAW DFT in our DFT code. rev-vdW-DF2 made the structures and vibrations, from starts that learned potentials proposed, and r²SCAN+rVV10, optB88-vdW and RPBE are single points on those structures. optB88-vdW is close kin to rev-vdW-DF2, so their agreement shows little. RPBE has no dispersion, so it binds large fragments too weakly, to the slab and to each other. A star marks what is adsorbed. Energies are electronic, with no zero-point energy unless they say so. PET-MAD ran with D3 dispersion. The slab is Ir150, with its lowest 100 atoms held, in a cell of 1.61 nm² by 30 Å, with a dipole correction. Its k-mesh is 2×2 shifted for structures and 3×3 shifted for energies, which are extrapolated from a Gaussian smearing of 0.2 eV. Each energy had a search for lower electronic states. rev-vdW-DF2's also tested for a magnet, and the other methods have spin only where it found one. In a bond or a structure the slab's atoms are marked (s) and the layer's (l), and z is from the slab's highest atom under the layer alone. Atoms count as bonded within 1.22 times the sum of their covalent radii plus 0.1 Å, and hollows of different stacking aren't told apart. Wavenumbers are with the slab held still, so by the reduced mass the stretch of a bond to one of its atoms is too low, by up to about half where that atom is much the lighter. The layer is held still too, so the stretch of a heavy atom's bond to one of its light atoms can be several times too low. The layer's copies are spectators, and whatever the equation names is added to them. Every structure has that same count, which stay whole on the slab but are arranged anew, and its energy is taken against the layer alone, as its own search arranged it, which needn't be the lowest way. What is added can squeeze the spectators into the rest of a small cell, which can cost more than on a wide face at this coverage. Only a metal atom that is added, bare or in a complex, may bond to spectators, and not if one of its ligands is their like. Any other bond to one counts as another species, and so as another step. Whether such a layer would form, or last at a process's temperature, isn't tested here.", "the_layer_alone_in_rev-vdW-DF2": {"copies_by_their_bonds": {"C to 1 Ir (×2); O to 1 Ir (×2)": 3}}, "known_errors": ["Against 9 binding energies of H, O and small molecules on Ru, Rh and Ir, derived from measurements, the mean absolute error was 0.33 eV (29% of the mean size) in rev-vdW-DF2, 0.49 (43%) in r²SCAN+rVV10, 0.33 (29%) in optB88-vdW and 0.29 (25%) in RPBE. In rev-vdW-DF2, all of them were too strong. RPBE's error is mostly that of NH₃ and two alkanes, which it binds too weakly or not at all. In rev-vdW-DF2, 7 differences between them of over 0.2 eV (0.61 on average) were 25% off, and 100% had the right sign. So rev-vdW-DF2 missed our pass mark (0.2 eV and 25%, with differences under 50% off and 85% right in sign). Trends between faces are barely tested. No measured case had a halogen, a precursor or a large ligand, or was on Mo or a compound.", "That check is of clean faces. Among spectators only two values were checked, water's binding among O on Ru and CO's barrier to burning among O on Rh (with 0.44 of a layer, against the measured 0.5), and the mean absolute error was 0.18 eV (20% of the mean size) in rev-vdW-DF2, 0.33 (37%) in r²SCAN+rVV10, 0.18 (21%) in optB88-vdW and 0.27 (30%) in RPBE. These are too few for a pass.", "A lower arrangement may exist. A fragment that is no step's reactant has seldom had such a start.", "Of 161 random states and tops on covered faces, a search twice as long from another seed found one lower by over 0.1 eV for 29 (18%), by 1.12 eV at most, and only a higher one for 25. It found one for 1 of the 2 that had none.", "In 14 random cases with no spin in the narrower cells, VASP's r²SCAN+rVV10 gave the saddles' heights over their two ends within 0.008 eV of this program's on average (1.0% of their mean size), and 0.04 eV at worst."], "search": "The learned potential PET-MAD relaxed 73 starts, and then 32 changes to the lowest. Another learned potential relaxed the lowest again. DFT relaxed 4 of the proposed structures.", "reaction": "CH3OH(g) → CH3OH*", "its_energy_eV": {"covered": {"rev-vdW-DF2": -0.81, "r²SCAN+rVV10": -1.01, "optB88-vdW": -0.85, "RPBE": 0.1, "range": "1.11 eV, 160% of their mean size (0.20 eV without RPBE)", "signs": "differ, but only by RPBE's"}, "clean": {"rev-vdW-DF2": -0.71, "r²SCAN+rVV10": -0.9, "optB88-vdW": -0.73, "RPBE": -0.04}}, "rise_from_the_clean_face_eV": {"rev-vdW-DF2": -0.1, "r²SCAN+rVV10": -0.12, "optB88-vdW": -0.13, "RPBE": 0.14, "range": "0.27 eV, 220% of their mean size (0.03 eV without RPBE)", "signs": "differ, but only by RPBE's"}, "in_rev-vdW-DF2": {"bonded": "O to 1 Ir", "bonded_on_the_clean_face": "O to 1 Ir", "bonds_to_the_slab_Å": {"O5–Ir(s)": [2.25]}, "own_bonds_Å": {"C1–H2": 1.1, "C1–H3": 1.1, "C1–H4": 1.1, "C1–O5": 1.44, "O5–H6": 1.02}, "bader_charge_e": 0.07, "bader_charges_e": {"C1": 0.45, "H2": 0.01, "H3": 0.04, "H4": 0.04, "O5": -1.06, "H6": 0.61}, "work_function_eV": {"the_layer_alone": 4.07, "with_it": 3.85}, "wavenumbers_cm-1": "96 140 183 189 239 312 970 1023 1112 1125 1397 1412 1429 1449 2719 2902 2971 3028", "to_the_nearest_spectators_Å": ["H6–O(l) 1.63", "H3–H(l) 2.56", "C1–H(l) 2.99"], "structure_Å": "C1 0.00 0.00 2.96; H2 0.20 -0.22 4.02; H3 -1.06 0.22 2.80; H4 0.59 0.87 2.62; O5 0.32 -1.17 2.18; H6 1.33 -1.31 2.20; Ir(s) -0.02 -1.20 -0.04; O(l) 2.91 -1.63 1.93; H(l) -2.95 1.94 2.93; H(l) -2.04 -1.99 3.87"}, "notes": ["Some of the clean face's values are from a cell of another width."], "run_times": ["a search for a fragment's layers with the learned potential PET-MAD (276 atoms): 7,503 s on 16 vCPUs (AMD EPYC).", "anneals by molecular dynamics, and relaxations with a learned potential, and not DFT (192 atoms): 112 s on one shared H100.", "relaxations with a learned potential, and not DFT, 2 runs (192 to 198 atoms): 2 to 3 s each on one shared H100.", "rev-vdW-DF2 relaxation of a slab in our DFT code, 8 runs (192 to 198 atoms): 451 to 902 s each on 16 vCPUs (AMD EPYC, Intel Xeon).", "a run of our DFT code that needed more memory, 3 runs (192 to 198 atoms): 279 to 340 s each on 16 vCPUs (AMD EPYC).", "rev-vdW-DF2 single point on a slab in our DFT code, with a search for lower electronic states, 3 runs (192 to 198 atoms): 755 to 841 s each on 32 vCPUs (AMD EPYC).", "a search for a fragment's poses with the learned potential PET-MAD (156 atoms): 362 s on 16 vCPUs (AMD EPYC).", "a search for a fragment's poses among spectators with the learned potential PET-MAD (198 atoms): 1,034 s on 16 vCPUs (AMD EPYC).", "r²SCAN+rVV10 single point on a slab in our DFT code, with a search for lower electronic states, 2 runs (192 to 198 atoms): 957 to 982 s each on 16 vCPUs (AMD EPYC, Intel Xeon).", "optB88-vdW single point on a slab in our DFT code, with a search for lower electronic states, 2 runs (192 to 198 atoms): 297 to 366 s each on 16 vCPUs (AMD EPYC).", "RPBE single point on a slab in our DFT code, with a search for lower electronic states, 2 runs (192 to 198 atoms): 283 to 318 s each on 16 vCPUs (AMD EPYC, Intel Xeon).", "rev-vdW-DF2 single point on a slab in our DFT code, with a search for lower electronic states (192 atoms): 160 s on 16 vCPUs (AMD EPYC).", "rev-vdW-DF2 force constants of an adsorbate by finite differences in our DFT code (198 atoms): 2,030 s on 16 vCPUs (AMD EPYC)."]}